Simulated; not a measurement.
{"formula": "GeSi3O8", "space_group": "P3_221", "property": "point defect", "of": {"defect": "Al on Ge's site"}, "method": {"name": "HSE06 supercell at one k-point, with the atoms held where r²SCAN left them after a search in PBEsol, and corrected for its size", "program": "VASP 6.6.1, with our DFT code for the band gap and the permittivities, and pydefect 0.10.1 for the correction", "known_error": "Only two deep acceptors' levels were checked, which were 0.06 and 0.13 eV deeper than measured; it binds localised holes less deeply than our study in r²SCAN, by up to 2 eV in the widest gaps."}, "notes": ["Charges from +3 to −1 were calculated, in a supercell of 72 atoms whose images lie 9.9 Å apart. There, at one mean-value k-point, away from Γ, VASP relaxed 15 defect structures with PBEsol, and then, with r²SCAN, the best at each charge that the defect held. A relaxation stops, often at its first step in the second functional, once it is predicted to gain under 4 meV more in the first or 8 meV in the second, and that gain is counted. One that runs out of steps may have up to 50 meV left. The size correction (after Kumagai and Oba) uses a static permittivity of 4.7 to 5.0 by axis.", "Only the nearest neighbours are listed, so longer bonds may be left out.", "The remaining notes are on the crystal's structure and ground state.", "The gap in r²SCAN is typically 20 to 30% too narrow, by our tests."], "caution": "Some of these results are doubtful; see the notes after them.", "structure": {"cell": {"a": 9.877, "c": 5.465}, "sites": [["Ge", "3a", 0.2359, 0, "2/3"], ["Si", "3a", 0.7296, 0, "2/3"], ["Si", "6c", 0.232, 0.5026, 0.6811], ["O", "6c", 0.0582, 0.8527, 0.5585], ["O", "6c", 0.0658, 0.3701, 0.5717], ["O", "6c", 0.1408, 0.7072, 0.2306], ["O", "6c", 0.2095, 0.6407, 0.7957]], "relaxed_in": "r²SCAN", "starting_structure": "an ordered model of a disordered alloy, made by putting other elements into a structure from the Materials Project or the Crystallography Open Database and relaxing it with the learned potential PET-OMat"}, "values": {"host_band_gap_eV": 6.97, "stable_charges": [0, -1], "further_charges_may_be_stable": true, "transition_levels": [{"charges": "0/-1", "above_valence_band_eV": 1.31, "below_conduction_band_eV": 5.66}]}, "ground_state": {"method": "r²SCAN", "program": "our DFT code", "energy_above_hull_meV_per_atom": 22, "magnetic_order": "none"}, "notes_on_the_results": {"notes": ["VASP then ran HSE06 on two of the defect's structures and on the perfect cell, with the atoms held. Those are the states that were stable in r²SCAN or might become so, and the hybrid hasn't tested any other charge. The valence-band top is the perfect cell's highest level, moved by r²SCAN's step from its k-point to the true top, and the gap of 7.0 eV is HSE06's by our DFT code.", "As the Fermi level rises through the gap, the defect's charge goes from 0 to −1. (0/−1) lies 1.31 eV above the valence-band top and 5.66 eV below the conduction-band bottom. No positive state was found to be stable in the gap (but no starting structure put a second hole into the first one's distortion).", "Counting from the valence-band top, the study from r²SCAN's energies, in the same gap, has (0/−1) at 2.47 eV. That study's energy at a charge of 0 isn't plain r²SCAN's, whose self-interaction tends to spread a carrier. The trapped hole's energy is taken from its orbital, as calculated in the same structure without that carrier.", "At a charge of −1, it has 4 O at 1.73 Å, where Ge had 4 O at 1.73 Å. At a charge of 0, with one unpaired electron and 74% of the atoms' spin on one O, it has 4 O at 1.70 to 1.89 Å, where Ge had 4 O at 1.73 Å.", "With self-interaction taken out, the study in r²SCAN traps a hole 2.47 eV from the valence-band top, at a charge of 0. Methods can differ by half an eV or more on such a carrier, even on one structure.", "HSE06 often makes so wide a gap too narrow, by a few tenths of an eV or, in the widest, by over 2 eV, so levels may lie further from one edge or both than is given, and one just inside the true gap may be missed."]}, "run_times": {"this_property": ["Our DFT code, r²SCAN single point (36 atoms, 36 k-points): 25 s on 4 vCPUs (AMD EPYC).", "Our DFT code, HSE06 single point with band energies (36 atoms, 16 k-points, bands at 1 k-point): 73 s on 16 vCPUs (AMD EPYC).", "Our DFT code, r²SCAN single point with band energies (36 atoms, 45 k-points, bands at 4 k-points): 38 s on 4 vCPUs (AMD EPYC).", "Our DFT code, r²SCAN DFPT Γ-point phonons, permittivity and Born charges with their ground state (36 atoms, 36 k-points, 36-point k-mesh for the density and further k-points of its own for the field's response): 1.9 min on 16 vCPUs (AMD EPYC).", "pydefect, finite-size charge corrections, 24 runs: 2 to 4 s each on 4 vCPUs (AMD EPYC), summing to 68 s.", "Its runs, timed or not, include those on the perfect crystal, and the semilocal search for the defect's structures."]}}